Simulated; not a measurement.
{"property": "core-level binding energies and their shifts (XPS)", "surface": "bare W(110)", "species": "What this step leaves on the surface.", "step": "Dissociative adsorption, on bare W(110): Hf(NMe₂)₄ dissociates at its bond to NMe₂", "equation": "Hf(NMe₂)₄ → Hf(NMe₂)₃* + NMe₂*", "notation": "A star marks what is bound to the surface. NMe₂ is dimethylamido.", "molecules": ["Hf(NMe₂)₄, tetrakis(dimethylamido)hafnium (TDMAH)"], "structure_from": "r²SCAN+rVV10 in our DFT code relaxed it, after a search with a learned potential. In that functional the step's energy is -4.24 eV, where a negative one is downhill. That doesn't show that the step occurs, and the product may have lower forms.", "series": ["Core levels after a step on several surfaces: Hf(NMe₂)₄ dissociates at its bond to NMe₂, changing the surface", "Core levels after a step on bare W(110): M(NMe₂)₄ dissociates at its bond to NMe₂, changing the central atom M", "Core levels after a step on bare W(110): HfL₄ dissociates at its bond to L, changing the ligand L"], "slab": "The slab was cut from the bulk crystal, with 4 atomic layers. The lowest 2 are held at the bulk's places. Here its cell has 64 W, Hf, 8 C, 4 N and 24 H in all, on 1.13 nm², which makes 0.88 of the added species per nm².", "definition": "A binding energy is the energy that takes one electron out of that atom's core shell, with the other electrons relaxed and the nuclei held, as in the main line of an X-ray photoelectron spectrum (XPS). It counts from the Fermi level. For a shift from a gas, the clean face's work function is added. A shift is this line less the other, so that a positive one is a higher binding energy. Its initial-state part is the change in the depth of the shell's Kohn–Sham level without a hole, and its final-state part is the rest, which is negative where the hole is better screened. Satellites, multiplets and vibrations are left out.", "method": "Plane-wave PAW DFT in VASP 6.6.1, in r²SCAN, RPBE and PBEsol, all on that one structure, with a cutoff of 450 eV, real-space projectors, Gaussian smearing of 0.15 eV, a Γ-centred 3×3 mesh, and the Coulomb kernel cut off across the vacuum. The PAW files are W_sv_GW, Hf_sv_GW, C, N_GW and H. Each energy is the difference of two self-consistent total energies, with and without the hole (ΔSCF). The hole is spherical and has no spin, and the rest of the core is frozen. The runs have no spin. The electron goes to the Fermi level. Our own classical correction, for a charge and its mirror image with the calculated dipole, takes out the repulsion of the hole's periodic images. Charges are Bader's, from critic2, and count the hole's own. They're only a rough guide to a shift, since a hole makes its atom's basin swell, and the border between two atoms of one element moves easily. So a species' gain of Bader electrons overstates what the hole draws from the slab, most of all where its atom is bonded to the surface. A bond here is a distance within about 0.4 Å of the sum of two covalent radii.", "scale": "The calculation gives only differences, so each functional is made to match one measured line of each element, which no shift depends on: Hf 4f7/2 at 14.2 eV from the Fermi level in hafnium (as given by the X-Ray Data Booklet); N 1s at 405.52 eV in NH3 gas (as given by Jana and Herbert, 2023); C 1s at 290.84 eV in CH4 gas (as given by Wang and Chong, 2025); W 4f7/2 at 31.4 eV from the Fermi level in tungsten (as given by the X-Ray Data Booklet).", "known_errors": "Our lab check was on faces of metals, clean and with atoms or small molecules. r²SCAN missed 19 measured shifts of the substrate's own top atoms by 0.07 eV on average, or 20% of their mean size (RPBE by 0.06 eV and PBEsol by 0.06 eV), and by 0.1 at most, and had the right sign in 15 of the 15 of 0.2 eV or more. It missed 34 binding energies by 0.20 eV on average, or 0.05% (RPBE by 0.26 eV and PBEsol by 0.27 eV), and by 0.7 at most. In a change of those from one species or surface to another it missed by 0.29 eV, or 23% of the changes' mean size. That met our own marks. It had no case like this one, with such a species on this sort of substrate, so these values' errors may be larger. A transition metal's own line in a compound is less sure: r²SCAN missed 6 measured shifts of Ti, Cr, Fe and Co between gases by 0.45 eV on average, or 18% (HSE06 by 0.30 eV). The scale of Hf is set in a metallic crystal, and carries over to other materials less well. On such scales r²SCAN's binding energies of gases were off from measurements by -0.1 to +0.1 eV for Sn, -1.2 to -0.3 eV for Ti, -1.1 to -0.3 eV for Cr, +0.3 to +0.4 eV for Fe and +0.2 to +0.9 eV for Co (at most 0.3%), and no other element was tested. A distance between such a line and another element's has that error too, and shifts between like compounds should be surer. On the molecules by which we chose the PAW files, r²SCAN's shifts differed on average from those of all-electron PySCF, whose whole core relaxes, by 0.04 eV for Hf (2%; 3 molecules; 0.25 eV in the final-state part alone), 0.04 eV for N (1%; 8 molecules; 0.02 eV in the final-state part alone), 0.05 eV for C (1%; 10 molecules; 0.03 eV in the final-state part alone) and 0.07 eV for W (1%; 4 molecules; 0.03 eV in the final-state part alone). In tests on Al, Cu or Ru, a line moved by 0.02 eV on average and 0.07 at most with the holes twice as far apart, at the same coverage (6 holes, in PBEsol); by 0.01 eV on average and 0.02 at most with a finer k-mesh (6 holes, in PBEsol); by 0.04 eV on average and 0.14 at most with a cutoff of 600 eV and exact projectors (6 holes, in r²SCAN). At the top of a tall species the holes' distance moved one by 0.11 eV. No thicker slab of a metal was tested. No shift of a surface species from a free molecule was checked against measurements, and such a one also has the error of the face's vacuum level. The lines are for this coverage, and include the field of the species in the other cells. In three PBEsol tests outside metals, a quarter of the coverage moved a line by 0.14 to 0.37 eV, or 14 to 27% of the species' change to the vacuum level. A line also depends on its structure: bonds 0.02 Å shorter moved one molecule's Hf 4f by 0.22 eV.", "substrate": {"about": "Its own lines are of a hole in a supercell of 64 atoms of the bulk crystal, at the slab's calculated lattice. The scales' crystals have lattices of their own, so even a pure metal's line can differ a little from the one that sets its scale.", "binding_energy_eV": {"W 4f7/2": {"r²SCAN": 31.39, "RPBE": 31.39, "PBEsol": 31.39}}, "clean_face's_work_function_eV": {"r²SCAN": 4.92, "RPBE": 4.68, "PBEsol": 4.92}, "work_function_with_the_species_in_r²SCAN_eV": 3.1}, "lines": [{"line": "Hf 4f7/2", "atom": "Hf1", "which_is": "Hf in C6H18HfN3, bonded to 3 N, and to 2 W of the surface", "atoms_like_it_with_itself": 1, "bond_lengths_ang": {"N": [2.05, 2.14, 2.17], "surface W": [2.82, 3.5]}, "height_over_the_clean_face's_outermost_heavy_atom_ang": 2.5, "binding_energy_eV": {"r²SCAN": 14.84, "RPBE": 14.79, "PBEsol": 14.71}, "shifts": [{"from": "free Hf(NMe2)4's Hf bonded to 4 N", "eV": {"r²SCAN": -0.43, "RPBE": -0.54, "PBEsol": -0.3}, "initial-state_part_in_r²SCAN_eV": 2.17, "final-state_part_in_r²SCAN_eV": -2.6}], "in_r²SCAN": {"bader_charge_without_and_with_the_hole_e": [1.89, 1.48], "species'_gain_of_bader_electrons_with_the_hole": 1.24, "correction_for_the_hole's_images_already_included_eV": 0.0}}, {"line": "N 1s", "atom": "N2", "which_is": "N in C2H6N, bonded to 2 C, and to 2 W of the surface", "atoms_like_it_with_itself": 1, "bond_lengths_ang": {"C": [1.47, 1.47], "surface W": [2.18, 2.28]}, "height_over_the_clean_face's_outermost_heavy_atom_ang": 1.9, "binding_energy_eV": {"r²SCAN": 398.63, "RPBE": 398.68, "PBEsol": 398.84}, "shifts": [{"from": "free Hf(NMe2)4's N bonded to 2 C and Hf", "eV": {"r²SCAN": 0.58, "RPBE": 0.46, "PBEsol": 0.62}, "initial-state_part_in_r²SCAN_eV": 2.96, "final-state_part_in_r²SCAN_eV": -2.38}], "in_r²SCAN": {"bader_charge_without_and_with_the_hole_e": [-1.23, -1.2], "species'_gain_of_bader_electrons_with_the_hole": 0.61, "correction_for_the_hole's_images_already_included_eV": -0.01}}, {"line": "C 1s", "atom": "C3", "which_is": "C in C2H6N, bonded to 3 H and N", "atoms_like_it_with_itself": 2, "bond_lengths_ang": {"H": [1.1, 1.1, 1.1], "N": [1.47]}, "height_over_the_clean_face's_outermost_heavy_atom_ang": 2.8, "binding_energy_eV": {"r²SCAN": 285.36, "RPBE": 285.31, "PBEsol": 285.29}, "shifts": [{"from": "free Hf(NMe2)4's C bonded to 3 H and N (the mean of 8 such atoms, at 290.92 eV in r²SCAN, which lie from 290.85 to 290.98)", "eV": {"r²SCAN": -0.64, "RPBE": -0.85, "PBEsol": -0.69}, "initial-state_part_in_r²SCAN_eV": 1.83, "final-state_part_in_r²SCAN_eV": -2.47}], "in_r²SCAN": {"bader_charge_without_and_with_the_hole_e": [0.37, -0.79], "species'_gain_of_bader_electrons_with_the_hole": 0.59, "range_of_the_like_atoms'_initial-state_shifts_from_this_one_eV": [0.0, 0.2], "correction_for_the_hole's_images_already_included_eV": -0.01}}, {"line": "N 1s", "atom": "N4", "which_is": "N in C6H18HfN3, bonded to 2 C and Hf, and to W of the surface", "atoms_like_it_with_itself": 2, "bond_lengths_ang": {"C": [1.47, 1.47], "Hf": [2.17], "surface W": [2.26]}, "height_over_the_clean_face's_outermost_heavy_atom_ang": 2.4, "binding_energy_eV": {"r²SCAN": 398.66, "RPBE": 398.7, "PBEsol": 398.84}, "shifts": [{"from": "free Hf(NMe2)4's N bonded to 2 C and Hf", "eV": {"r²SCAN": 0.61, "RPBE": 0.48, "PBEsol": 0.62}, "initial-state_part_in_r²SCAN_eV": 2.83, "final-state_part_in_r²SCAN_eV": -2.22}], "in_r²SCAN": {"bader_charge_without_and_with_the_hole_e": [-1.27, -1.22], "species'_gain_of_bader_electrons_with_the_hole": 0.66, "range_of_the_like_atoms'_initial-state_shifts_from_this_one_eV": [0.0, 0.11], "correction_for_the_hole's_images_already_included_eV": -0.01}}, {"line": "N 1s", "atom": "N5", "which_is": "N in C6H18HfN3, bonded to 2 C and Hf", "atoms_like_it_with_itself": 1, "bond_lengths_ang": {"C": [1.45, 1.45], "Hf": [2.05]}, "height_over_the_clean_face's_outermost_heavy_atom_ang": 4.1, "doubt": "With a hole in every cell the work function is under 2 eV, so the species probably draws too many electrons. In one such test, putting the holes twice as far apart cut those by 30%, and the line by 0.11 eV. The hole draws much of an electron from the slab, although it lies over 4 Å above the surface. That state may be weak in a spectrum, whose main line would then lie higher.", "binding_energy_eV": {"r²SCAN": 398.12, "RPBE": 398.14, "PBEsol": 398.27}, "shifts": [{"from": "free Hf(NMe2)4's N bonded to 2 C and Hf", "eV": {"r²SCAN": 0.07, "RPBE": -0.08, "PBEsol": 0.06}, "initial-state_part_in_r²SCAN_eV": 1.79, "final-state_part_in_r²SCAN_eV": -1.72}], "in_r²SCAN": {"bader_charge_without_and_with_the_hole_e": [-1.3, -1.19], "species'_gain_of_bader_electrons_with_the_hole": 0.77, "correction_for_the_hole's_images_already_included_eV": -0.1}}, {"line": "C 1s", "atom": "C6", "which_is": "C in C6H18HfN3, bonded to 3 H and N", "atoms_like_it_with_itself": 6, "bond_lengths_ang": {"H": [1.1, 1.1, 1.11], "N": [1.47]}, "height_over_the_clean_face's_outermost_heavy_atom_ang": 2.9, "binding_energy_eV": {"r²SCAN": 285.52, "RPBE": 285.46, "PBEsol": 285.42}, "shifts": [{"from": "free Hf(NMe2)4's C bonded to 3 H and N (the mean of 8 such atoms, at 290.92 eV in r²SCAN, which lie from 290.85 to 290.98)", "eV": {"r²SCAN": -0.48, "RPBE": -0.7, "PBEsol": -0.56}, "initial-state_part_in_r²SCAN_eV": 2.0, "final-state_part_in_r²SCAN_eV": -2.48}], "in_r²SCAN": {"bader_charge_without_and_with_the_hole_e": [0.27, -0.79], "species'_gain_of_bader_electrons_with_the_hole": 0.61, "range_of_the_like_atoms'_initial-state_shifts_from_this_one_eV": [-0.51, 0.32], "correction_for_the_hole's_images_already_included_eV": -0.01}}, {"line": "W 4f7/2", "atom": "W7", "which_is": "surface W bonded to 10 W, and to N and Hf of the species", "atoms_like_it_with_itself": 1, "bond_lengths_ang": {"W": "2.70 to 3.25", "species N": [2.28], "species Hf": [3.5]}, "height_over_the_clean_face's_outermost_heavy_atom_ang": 0.1, "binding_energy_eV": {"r²SCAN": 31.32, "RPBE": 31.32, "PBEsol": 31.33}, "shifts": [{"from": "the substrate's own line", "eV": {"r²SCAN": -0.07, "RPBE": -0.07, "PBEsol": -0.06}, "initial-state_part_in_r²SCAN_eV": 0.09, "final-state_part_in_r²SCAN_eV": -0.16}], "in_r²SCAN": {"bader_charge_without_and_with_the_hole_e": [0.23, -0.36], "correction_for_the_hole's_images_already_included_eV": 0.0}}, {"line": "W 4f7/2", "atom": "W8", "which_is": "surface W bonded to 10 W, and to Hf of the species", "atoms_like_it_with_itself": 1, "bond_lengths_ang": {"W": "2.69 to 3.23", "species Hf": [2.82]}, "height_over_the_clean_face's_outermost_heavy_atom_ang": 0.0, "binding_energy_eV": {"r²SCAN": 30.89, "RPBE": 30.93, "PBEsol": 30.94}, "shifts": [{"from": "the substrate's own line", "eV": {"r²SCAN": -0.5, "RPBE": -0.47, "PBEsol": -0.45}, "initial-state_part_in_r²SCAN_eV": -0.41, "final-state_part_in_r²SCAN_eV": -0.09}], "in_r²SCAN": {"bader_charge_without_and_with_the_hole_e": [-0.28, -0.9], "correction_for_the_hole's_images_already_included_eV": 0.0}}, {"line": "W 4f7/2", "atom": "W9", "which_is": "surface W bonded to 10 W, and to N of the species", "atoms_like_it_with_itself": 3, "bond_lengths_ang": {"W": "2.73 to 3.23", "species N": [2.26]}, "height_over_the_clean_face's_outermost_heavy_atom_ang": 0.1, "binding_energy_eV": {"r²SCAN": 31.2, "RPBE": 31.21, "PBEsol": 31.22}, "shifts": [{"from": "the substrate's own line", "eV": {"r²SCAN": -0.19, "RPBE": -0.18, "PBEsol": -0.17}, "initial-state_part_in_r²SCAN_eV": -0.02, "final-state_part_in_r²SCAN_eV": -0.17}], "in_r²SCAN": {"bader_charge_without_and_with_the_hole_e": [0.2, -0.4], "correction_for_the_hole's_images_already_included_eV": 0.0}}], "agreement_of_the_functionals": {"shifts_whose_sign_they_agree_on": 7, "shifts_whose_sign_they_disagree_on": 0, "other_shifts_within_0.1_eV_of_zero_in_one_or_more": 2, "their_mean_span": "0.14 eV, or 34% of the shifts' mean size"}, "clean_face's_top_atoms'_binding_energies_in_r²SCAN_eV": ["W bonded to 10 W, 0.0 Å deep: 31.16", "W bonded to 14 W, 2.2 Å deep: 31.40"], "structure": {"about": "In Å, with z along the outward normal. The atoms with lines are numbered, and the rest of the species and the slab's nearest atoms follow.", "cell_ang": [[10.951, 0.0, 0.0], [-3.65, 10.325, 0.0], [0.0, 0.0, 23.0]], "atoms": ["Hf1 0.00 0.00 0.00", "N2 3.50 -1.77 -0.59", "C3 3.75 -0.64 0.32", "N4 -1.78 1.22 -0.10", "N5 0.96 0.76 1.64", "C6 -1.48 2.57 0.42", "W7 2.02 -1.67 -2.32", "W8 1.11 0.88 -2.45", "W9 -1.66 0.90 -2.33", "C 3.59 -2.98 0.26", "H 3.01 -0.61 1.13", "H 4.76 -0.70 0.74", "H 3.66 0.33 -0.20", "H 3.17 -3.87 -0.23", "H 3.01 -2.84 1.19", "H 4.63 -3.21 0.53", "C 0.23 -2.66 0.66", "N -0.86 -1.95 -0.03", "C -2.12 -2.47 0.50", "H 0.40 -3.66 0.25", "H 1.18 -2.13 0.52", "H 0.02 -2.74 1.74", "H -2.98 -2.03 -0.01", "H -2.22 -2.25 1.58", "H -2.19 -3.56 0.36", "C 1.88 1.86 1.81", "C 0.64 0.13 2.91", "H 2.10 2.32 0.84", "H 2.83 1.54 2.26", "H 1.46 2.64 2.47", "H -0.12 -0.65 2.78", "H 1.52 -0.34 3.37", "H 0.24 0.85 3.63", "C -3.01 0.80 0.60", "H -0.50 2.92 0.09", "H -2.25 3.30 0.07", "H -1.50 2.57 1.52", "H -3.37 -0.15 0.21", "H -2.84 0.71 1.69", "H -3.80 1.55 0.45", "W 4.73 -1.77 -2.39", "W -0.73 -1.78 -2.33", "W 2.91 -4.33 -2.50", "W 3.83 0.88 -2.48", "W -3.52 -1.74 -2.49", "W -2.58 3.46 -2.47", "W 2.01 2.14 -4.64", "W 0.17 -0.45 -4.60", "W 0.19 3.43 -2.47", "W 2.92 -0.45 -4.60", "W -4.40 0.84 -2.48", "W -0.73 2.14 -4.62", "W -2.54 -0.46 -4.61", "W 1.07 -3.01 -4.61", "W 0.17 -4.33 -2.48", "W 4.73 5.99 -2.49", "W 2.90 3.42 -2.47", "W -3.46 2.13 -4.61", "W 3.82 -3.01 -4.61", "W 2.00 5.99 -2.47"]}, "run_times": ["the ground state of a slab in VASP, in PBEsol and then RPBE and then r²SCAN (101 atoms): 4,984 s on 16 vCPUs (AMD EPYC).", "a core hole of a slab in VASP, in PBEsol and then RPBE and then r²SCAN, 9 runs (101 atoms): 4,184 to 11,384 s each on 16 vCPUs (AMD EPYC, Intel Xeon)."]}